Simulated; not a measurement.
{"formula": "NdZnTl", "space_group": "P6_3/mmc", "property": "optical response and colour of a metal", "method": {"name": "r²SCAN", "program": "our DFT code", "known_error": "In our tests on 21 metals, its reflectance near 633 nm missed the measured one by 4 percentage points in the median, but by 19 to 28 in copper, TiN and AuAl₂, and in an earlier test by 38 in VN."}, "notes": ["The spectrum is that of independent particles, without local fields or spin–orbit coupling. The free electrons' damping isn't calculated, but taken as 0.1 eV. The transitions between bands are smeared by 0.1 eV, and their lifetimes, which would smooth peaks and dips, are left out.", "A reflectance is a flat surface's at normal incidence, and the colour is that of its mirror reflection in daylight. They and ε are means over polarisations. The film is free-standing and has that mean ε, and the sunlight is AM1.5G. The sphere is far smaller than the wavelength, and a value for a range is a mean over photon energy. The dip is the lowest clear local minimum from 390 to 750 nm, and its place is only rough.", "The 4f electrons of Nd are held in the core, so every transition from or to them is missing.", "The lowest plasmon is taken as the first energy at which ε₁ rises through zero with an ε₂ under 2, or under 5 if that zero is sharp. The strongest peak of energy loss can lie far higher. Over 8 eV ε₁ often grazes zero, so the plasmon can be many eV wide, and another zero could have counted. Its energy hasn't been tested against measurement.", "The remaining notes are on the crystal's structure and ground state.", "A real form can lie above another if it is made at high pressure or temperature. DFT can also misrank two forms, as r²SCAN puts rutile above anatase, and hcp Co above bcc.", "Nd is calculated as trivalent, with its 4f electrons held in the core, so their moment and levels are left out. Its PAW file is pslibrary's, regenerated with an added f projector that was set by agreement with VASP.", "The ground state's values with spin–orbit coupling are our DFT code's without it, plus the changes that VASP finds in r²SCAN, since our DFT code can't add it with our PAW files that hold 4f electrons in the core."], "values": {"unscreened_plasma_energy_of_free_electrons_eV": 3.18, "least_unscreened_plasma_energy_over_polarisations_eV": 2.02, "polarisation_of_plasmon_and_onset": "across c", "lowest_plasmon_eV": 11.67, "interband_onset_eV": null, "reflectance_percent": {"450 nm": 46, "550 nm": 46, "633 nm": 50, "650 nm": 51}, "permittivity_at_633_nm": {"ε1": 0.1, "ε2": 16}, "dip_in_reflectance": {"wavelength_nm": 500, "reflectance_percent": 44}, "interband_ε2": {"0.5 eV": 88, "0.75 eV": 34, "1 eV": 23, "1.25 eV": 27, "1.5 eV": 25, "2 eV": 16, "3 eV": 14, "5 eV": 8.6}, "colour_CIELAB": {"L*": 74, "a*": 4, "b*": 1, "C*": 4}, "sunlight_absorbed_by_an_opaque_piece_percent": 45, "daylight_through_a_10_nm_film_percent": 31, "width_of_hyperbolic_range_eV": 0.0, "absorption_of_a_small_sphere_in_water_um2_per_um3": {"400 to 700 nm": 16, "700 to 1350 nm": 5.7}, "mean_interband_ε2_from_800_to_2500_nm": 35}, "structure": {"cell": {"a": 4.698, "c": 7.753}, "sites": [["Nd", "2a", 0, 0, 0], ["Zn", "2c", "1/3", "2/3", 0.25], ["Tl", "2d", "1/3", "2/3", 0.75]], "relaxed_in": "r²SCAN", "starting_structure": "a calculated one from the Materials Project"}, "ground_state": {"method": "r²SCAN", "program": "our DFT code", "energy_above_hull_meV_per_atom": 43, "magnetic_order_without_4f_moments": "none"}, "notes_on_the_results": {"notes": ["The free electrons' plasma energy is 3.18 eV (3.6 across c and 2.0 along c). The plasmon is given for light polarised across c, where the crystal conducts best. That polarisation's ε₁ first rises through zero at 0.85 eV, but with an ε₂ of 15 that is too damped to count as a plasmon. The lowest zero that is sharp, or has little loss, is the plasmon at 11.67 eV.", "Up to 8 eV, the mean ε₂ of the transitions between bands has a local peak of 91 at 0.5 eV. For light polarised across c, the ε₂ of the transitions between bands is already over 1 at 0.3 eV, the lowest energy that is looked at, so no onset is given. A clear window, in which it stays under 1 just above the plasmon, is looked for only where the plasmon lies under 5 eV.", "At 633 nm, by axis, ε is −0.49 + 17i across c and 1.3 + 15i along c. Depending on the polarisation, it reflects 51% across c and 47% along c, a contrast of 4 points.", "The absorption of a small sphere of it in water has no strong, clear peak between 0.5 and 5 eV, but rises to 51 μm² per μm³ by 5 eV. The sphere's plasmon needs ε₁ near −3.5 and a small ε₂.", "From 2.76 eV to 3.74 eV, ε₁ is negative for one polarisation and positive for another, and that is the widest of several such stretches. But to count as hyperbolic it has to be larger in size than ε₂ in both, and no such range is 0.05 eV wide. Within that stretch it comes nearest at 3.00 eV, where ε is 3.5 + 14i across c and −2.2 + 14i along c.", "The remaining notes are on the crystal's structure and ground state.", "The crystal lies 43 meV per atom above another structure of this formula, one from OQMD in space group P6_3mc."]}, "run_times": {"this_property": ["Our DFT code, r²SCAN single point with independent-particle optics (6 atoms, 486 k-points, 52 empty bands): 12 min on 4 vCPUs (AMD EPYC)."]}}